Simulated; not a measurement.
{"formula": "Zr10NiSnSb4", "space_group": "I422", "property": "electric field gradients and quadrupole couplings", "method": {"name": "r²SCAN", "program": "our DFT code", "known_error": "In our tests on 74 crystals, none a known magnet or with a U, 83 quadrupole couplings lay typically 10% from the measured ones, but small ones can be far off, and in four salts with nearly degenerate d orbitals Fe's Mössbauer splittings were mostly 1.6 to 3 times too large."}, "notes": ["The gradients are for atoms at rest. Vzz is the tensor's principal value of largest size. A coupling is the size of eQVzz/h, for the isotope's tabulated quadrupole moment Q (Stone, IAEA, INDC(NDS)-0833, 2021). A site's number counts its element's sites in the structure's order.", "Spin–orbit coupling is left out, which can move the gradients at and beside Sn and Sb. In our tests it moved some heavy elements' by next to nothing, and Bi's in Bi₂Se₃ by over half.", "The gradient at Ni is less sure than the known error says. In our repeats of gradients over 0.3 × 10²¹ V/m² that passed our other checks, our DFT code's and VASP's sizes differed by over a quarter at 17 of 48 sites of Ni and 12 of 44 of Ir, against 4% of all others.", "At Zr1, Zr2, Ni and Sn, a coarser mesh of k-points may change the gradient by up to a quarter, or by 0.04 × 10²¹ V/m² where it is small.", "The gradients are those of the magnetic state, whose order, uneven filling of the orbitals or slight distortion can give a site a gradient or an asymmetry that the structure's symmetry forbids. Where it makes a site's atoms differ, the largest is given. An NQR line leaves out the hyperfine field of that order, which would split it."], "caution": "Some of these results are doubtful; see the notes after them.", "structure": {"cell": {"a": 11.153, "c": 5.545}, "sites": [["Zr", "4c", 0, 0.5, 0], ["Zr", "16k", 0.0769, 0.2156, 0.2423], ["Ni", "2a", 0, 0, 0], ["Sn", "2b", 0, 0, 0.5], ["Sb", "8j", 0.1632, 0.6632, 0.25]], "relaxed_in": "r²SCAN", "starting_structure": "a calculated one from the Materials Project"}, "values": {"sites": {"Zr1": {"Vzz_1e21_V_per_m2": 5.88, "asymmetry": 0.13, "isotope": "91Zr", "quadrupole_coupling_size_MHz": 25.0, "highest_NQR_line_MHz": 7.48}, "Zr2": {"Vzz_1e21_V_per_m2": -4.63, "asymmetry": 0.6, "isotope": "91Zr", "quadrupole_coupling_size_MHz": 19.7, "highest_NQR_line_MHz": 5.57}, "Ni": {"Vzz_1e21_V_per_m2": 4.37, "asymmetry": 0.0, "isotope": "61Ni", "quadrupole_coupling_size_MHz": 17.1, "highest_NQR_line_MHz": 8.56}, "Sn": {"Vzz_1e21_V_per_m2": 9.86, "asymmetry": 0.0}, "Sb": {"Vzz_1e21_V_per_m2": 11.8, "asymmetry": 0.91, "Vzz_axis": "at 62° to its shortest bond (to Zr)", "isotope": "121Sb", "quadrupole_coupling_size_MHz": 155, "highest_NQR_line_MHz": 41.6}}}, "ground_state": {"method": "r²SCAN", "program": "our DFT code", "energy_above_hull_meV_per_atom": 21, "magnetic_order": "antiferromagnetic", "kind_of_order_is_decided_in_this_method": false}, "notes_on_the_results": {"notes": ["By Löwdin's projections, Sb's p orbital along the axis of Vzz holds 1.22 electrons, and the two across it 1.26 each on average. These counts move charge from anions to cations, so they compare only between sites with like neighbours, and to about 0.03 electron. In our tests an imbalance of under 0.2 electron followed the gradient poorly.", "Where the asymmetry is near 1, Vzz's sign and axis say little.", "The remaining notes are on the crystal's structure and ground state.", "The magnetic order is undecided, since the lowest states are too close to rank with confidence. Only some starts reach its moments, and DFT often gives such a metal moments that the real one lacks, so this one's may not be real."]}, "run_times": {"this_property": ["Our DFT code, r²SCAN single point with electric field gradients, 2 runs (32 atoms, spin-polarised): 10 min (72 k-points) and 18 min (144 k-points) on 16 vCPUs (Intel Xeon).", "Our DFT code, r²SCAN single point (32 atoms, 180 k-points, spin-polarised): 25 min on 16 vCPUs (Intel Xeon).", "Together these used 14 vCPU-hours."]}}